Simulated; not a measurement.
{"fragment": "Mo(NH)Cl5", "formula": "MoHNCl5", "face": "β-Mo₂N(001)", "about": "Part of a network of reactions for the thermal atomic layer deposition of Mo2N on itself. The slab was cut from the crystal at rev-vdW-DF2's lattice (a = 4.244, c = 7.987 Å), and is 10.3 Å thick, with its lowest 67% of atoms held and Mo and N outermost. In rev-vdW-DF2 it had the lowest surface energy of 12 endings with the film's own formula, of 8 low-index faces that aren't polar, each in its smallest cell. In rev-vdW-DF2's tests of this slab with Cl, CO and an adatom, a finer k-mesh than the energies' moved an energy of adsorption by up to 0.03 eV (1.3%), a wider cell (where the site was the same) by 0.01 eV (0.4%), and more held layers by 0.01 eV (0.6%), where the percentages are of those energies' mean size. In rev-vdW-DF2 3.5% of the bulk crystal's phonon modes are imaginary, down to 125i cm⁻¹, so it may distort, though this slab didn't. By that functional's static energies this ending would take up more N wherever the film is stable, so a lone fragment here binds to a face that would probably be partly covered. Vibrations are taken on a rigid slab, so by the reduced mass the stretch of a bond to one of its N, other than H's, can be a quarter or more too low. The film is taken to be this form of the crystal, though it may grow in another, or be amorphous.", "method": "Plane-wave PAW DFT. rev-vdW-DF2 made the structures and vibrations, from starts that learned potentials proposed, and r²SCAN+rVV10, optB88-vdW and RPBE are single points on those structures. optB88-vdW is close kin to rev-vdW-DF2, so their agreement shows little, and RPBE has no dispersion, so it binds large fragments too weakly. A star marks what is adsorbed. Each fragment is alone in its cell on a clean face, where a film that grows is crowded and rough. Energies are electronic, with no zero-point energy unless they say so. The slab is Mo72N36, with its lowest 72 atoms held, in a cell of 1.08 nm² by 27.5 Å, with a dipole correction. Its k-mesh is 2×2 shifted for structures and 3×3 shifted for energies, which are extrapolated from a Gaussian smearing of 0.2 eV. Each energy had a search for lower electronic states. rev-vdW-DF2's also tested for a magnet, and the other methods have spin only where it found one. Free molecules and solids were relaxed in rev-vdW-DF2 too, in cells and meshes of their own, and each method has one cutoff for them and the slab. Atoms count as bonded within 1.22 times the sum of their covalent radii plus 0.1 Å, and hollows of different stacking aren't told apart. Wavenumbers are with the slab held still, so by the reduced mass the stretch of a bond to one of its atoms is too low, by up to about half where that atom is much the lighter.", "search": "The learned potential PET-MAD relaxed 112 starts, which were made by docking it at random sites. Another learned potential relaxed 144 more starts. DFT relaxed 4 of the proposed structures.", "known_errors": ["Against 9 binding energies of H, O and small molecules on Ru, Rh and Ir, derived from measurements, the mean absolute error was 0.33 eV (29% of the mean size) in rev-vdW-DF2, 0.49 (43%) in r²SCAN+rVV10, 0.33 (29%) in optB88-vdW and 0.29 (25%) in RPBE. In rev-vdW-DF2, all of them were too strong. RPBE's error is mostly that of NH₃ and two alkanes, which it binds too weakly or not at all. In rev-vdW-DF2, 7 differences between them of over 0.2 eV (0.61 on average) were 25% off, and 100% had the right sign. So rev-vdW-DF2 missed our pass mark (0.2 eV and 25%, with differences under 50% off and 85% right in sign). Trends between faces are barely tested. No measured case had a halogen, a precursor or a large ligand, or was on Mo or a compound.", "In all 26 whole reactions that were checked against tabulated enthalpies (of metal halides, carbonyls and RuO₄), all four methods put the way from the gaseous precursor to the film too far uphill, by a mean 1.6 to 1.9 eV a molecule (47% to 57% of the mean size). Their spread doesn't show this error, and how it's shared among the steps is unknown.", "A random 75 early fragments were searched again, about three times as hard and from another seed. In rev-vdW-DF2 that found a state over 0.1 eV lower (3% of a mean formation energy) in 6 of them, by at most 0.8 eV. The larger ones among them had had about 50 to 65 starts on PET-MAD, where later ones have 112."], "first_starts_that_became_something_else_on_PET-MAD": {"Mo(NH)Cl3* + 2 Cl*": 42, "Mo(NH)Cl2* + 3 Cl*": 40, "Mo(NH)Cl4* + Cl*": 27, "MoCl4* + NH* + Cl*": 2, "others": 1}, "formation_energy_eV": {"reaction": "Mo(solid) + 5 HCl(g) + NH3(g) → Mo(NH)Cl5* + 3.5 H2(g)", "rev-vdW-DF2": -5.5, "r²SCAN+rVV10": -6.2, "optB88-vdW": -6.0, "RPBE": -3.15, "range": "3.05 eV, 59% of their mean size (0.70 eV without RPBE)", "signs": "agree"}, "in_rev-vdW-DF2": {"bonded": "Mo to 2 Mo; Cl to 1 Mo (×3); N to 1 Mo", "bonds_to_the_slab_Å": {"Mo1–Mo(s)": [3.27, 3.38], "Cl2–Mo(s)": [2.43], "Cl4–Mo(s)": [2.46], "Cl5–Mo(s)": [2.4], "N7–Mo(s)": [1.99]}, "own_bonds_Å": {"Mo1–Cl2": 2.59, "Mo1–Cl3": 2.42, "Mo1–Cl4": 2.43, "Mo1–Cl5": 2.68, "Mo1–Cl6": 2.34, "Mo1–N7": 1.9, "N7–H8": 1.03}, "bader_charge_e": -1.54, "bader_charges_e": {"Mo1": 1.71, "Cl2": -0.55, "Cl3": -0.49, "Cl4": -0.53, "Cl5": -0.55, "Cl6": -0.44, "N7": -1.09, "H8": 0.4}, "work_function_eV": {"clean": 4.15, "with_it": 5.82}, "d_band_centre_of_the_bonded_atoms_when_clean_eV": -0.3, "moment_of_the_cell_μB": 0.92, "largest_move_of_a_slab_atom_Å": 0.14, "wavenumbers_cm-1": "32 47 56 82 104 110 125 135 153 157 174 197 239 256 260 268 281 293 346 526 569 633 900 3333", "poses_and_their_eV_above_it_on_the_structures_mesh": [["Mo to 2 Mo; Cl to 1 Mo (×3); N to 1 Mo", 0.0], ["Mo to 2 Mo; Cl to 1 Mo; Cl to 2 Mo (×2); N to 2 Mo", 0.04]], "structure_Å": "Mo1 0.00 0.00 2.57; Cl2 2.02 -1.58 2.22; Cl3 -1.76 -0.49 4.16; Cl4 -1.36 1.97 2.20; Cl5 1.99 1.72 2.08; Cl6 1.10 0.34 4.61; N7 -1.00 -1.38 1.74; H8 -1.56 -2.02 2.32; Mo(s) -0.99 -1.33 -0.24; Mo(s) -1.01 1.64 -0.21; Mo(s) 1.99 -1.37 -0.20; Mo(s) 2.00 1.66 -0.31"}, "doubts": ["Some of these results are doubtful; see the notes after them."], "notes_on_the_results": {"doubts": ["It has a moment in r²SCAN+rVV10 that differs from rev-vdW-DF2's by over 2 μB, so that energy may include the slab's own magnetism.", "In DFT 2 of its 4 starts didn't stay whole, and the lowest of those became Mo(NH)Cl4* + Cl*, so this minimum may be a high and short-lived one, whose energy is no guide to how strongly the face binds it."]}, "run_times": ["a search for a fragment's poses with the learned potential PET-MAD (116 atoms): 781 s on 16 vCPUs (Intel Xeon).", "relaxations with a learned potential, and not DFT (116 atoms): 13 s on one shared H100.", "rev-vdW-DF2 relaxation of a slab, 5 runs (108 to 116 atoms): 56 to 461 s each on 16 vCPUs (AMD EPYC, Intel Xeon).", "rev-vdW-DF2 single point on a slab, with a search for lower electronic states, 2 runs (108 atoms): 31 to 1,487 s each on 16 vCPUs (AMD EPYC, Intel Xeon).", "r²SCAN+rVV10 single point on a slab, with a search for lower electronic states (108 atoms): 227 s on 16 vCPUs (AMD EPYC).", "optB88-vdW single point on a slab, with a search for lower electronic states (108 atoms): 95 s on 16 vCPUs (Intel Xeon).", "RPBE single point on a slab, with a search for lower electronic states (108 atoms): 122 s on 16 vCPUs (Intel Xeon).", "rev-vdW-DF2 single point on a slab, with a search for lower electronic states, 2 runs (116 atoms): 378 to 398 s each on 32 vCPUs (Intel Xeon).", "rev-vdW-DF2 force constants of an adsorbate by finite differences in the DFT code, 2 runs (116 atoms): 744 to 1,120 s each on 16 vCPUs (AMD EPYC, Intel Xeon).", "r²SCAN+rVV10 single point on a slab, with a search for lower electronic states (116 atoms): 2,775 s on 32 vCPUs (Intel Xeon).", "optB88-vdW single point on a slab, with a search for lower electronic states (116 atoms): 207 s on 32 vCPUs (AMD EPYC).", "RPBE single point on a slab, with a search for lower electronic states (116 atoms): 1,172 s on 32 vCPUs (Intel Xeon)."]}